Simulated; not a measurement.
{"formula": "RbTlGa2F8", "space_group": "I-4", "property": "Bader charges", "method": {"name": "r²SCAN, with Bader's analysis of the density", "program": "our DFT code", "known_error": "In our tests on over 100 crystals, our DFT code's and VASP's mean charges of an element differed by 0.01 e in the median, and by about 0.3 e at most, in perchlorates, where our DFT code's match a calculation with all the electrons."}, "notes": ["A Bader charge is not an oxidation state: in a salt it's usually smaller, and in an alloy it also counts how the atoms share the space.", "Our own script averages the atoms' charges, and gives any maximum of the density on a bond between two like atoms of a non-metal or metalloid to those atoms.", "The values leave out spin–orbit coupling.", "The remaining notes are on the crystal's structure and ground state.", "Without spin–orbit coupling, the gap in r²SCAN of a halide of Tl or Pb is typically about 10% too narrow.", "With spin–orbit coupling a gap in r²SCAN is usually too narrow, so it needn't be nearer the real one than the gap without."], "values": {"mean_charges_e": {"Rb": 0.93, "Tl": 0.93, "Ga": 2.14, "F": -0.77}, "mean_basin_volumes_Å3": {"Rb": 25.2, "Tl": 29.3, "Ga": 8.3, "F": 16.8}}, "structure": {"cell": {"a": 5.837, "c": 12.273}, "sites": [["Rb", "2a", 0, 0, 0], ["Tl", "2c", 0, 0.5, 0.25], ["Ga", "2b", 0, 0, 0.5], ["Ga", "2d", 0, 0.5, 0.75], ["F", "8g", 0.1442, 0.2095, 0.4194], ["F", "8g", 0.145, 0.7078, 0.8312]], "relaxed_in": "r²SCAN", "starting_structure": "a calculated one from the Alexandria database"}, "ground_state": {"method": "r²SCAN", "program": "our DFT code", "energy_above_hull_meV_per_atom": 74, "magnetic_order": "none"}, "run_times": {"this_property": ["Our DFT code, r²SCAN single point with Bader charges (12 atoms, 200 k-points): 22 s on 4 vCPUs (Intel Xeon)."]}}